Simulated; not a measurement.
{"formula": "BP0.246As0.754", "space_group": "F-43m", "property": "random alloy", "of": {"alloy": "BP1-xAsx", "x": 0.754}, "method": {"name": "r²SCAN on a special quasirandom cell of 130 atoms, at 0 K and without the entropy of mixing; the gap is HSE06's without spin–orbit coupling, self-consistent on one k-point, plus what a dense mesh adds in the end members, and with degenerate band edges averaged", "program": "The DFT code, and icet 4.0 for the arrangement", "known_error": "In our tests on 14 alloys of tetrahedral semiconductors, the gap (with spin–orbit coupling, where that was calculated) was on average 0.2 eV narrower than the measured one (mostly at low temperature); outside the nitrides the bowing was on average 0.1 eV off, and usually too small; and six alloys' interaction parameters lay on average 0.03 eV from those fitted to phase diagrams, usually above."}, "notes": ["The distances are means over each shared site's 4 nearest atoms.", "Our list of phases has no other structure of this formula, so none was compared.", "Coordinates of k are in the reciprocal axes of the conventional cell."], "values": {"band_gap_eV": 1.83, "band_gap_with_spin_orbit_eV": 1.78, "gap_type": "indirect", "valence_top_at": "Γ", "conduction_bottom_at": "near k = (0.83, 0, 0)", "bowing_at_this_x_eV": 0.18, "end_members_gaps_in_this_structure_eV": {"BP": 1.96, "BAs": 1.84}, "mixing_energy_meV_per_atom": 8.4, "interaction_parameter_eV_per_shared_site": 0.091, "formation_energy_eV_per_atom": -0.189, "density_g_per_cm3": 4.73, "volume_Å3_per_atom": 13.16, "volume_above_vegards_law_percent": -0.1, "mean_nearest_neighbour_distances_Å": {"B–P": 1.99, "B–As": 2.06}}, "structure": {"cell": {"a": 4.722}, "sites": [["B", "4a", 0, 0, 0], [{"P": 0.246, "As": 0.754}, "4c", 0.25, 0.25, 0.25]], "relaxed_in": "r²SCAN", "starting_structure": "one between the relaxed BP and BAs, both begun in the structure of BP, which is a measured one from the Crystallography Open Database"}, "ground_state": {"method": "r²SCAN", "program": "dft", "energy_above_hull_meV_per_atom": 29}, "notes_on_the_results": {"notes": ["The gap with spin–orbit coupling is HSE06's, less the 0.05 eV that the coupling takes from r²SCAN's gap in this cell.", "Among measured and predicted phases the hull is of B6P (R-3m), As and BP (F-43m), and lies 21 meV per atom below the end members in this structure, from which the mixing energy is taken.", "The structure is the supercell's average, in BP's symmetry, and the atoms lie up to 0.11 Å from its sites. A learned potential took the relaxation's first steps, and DFT finished it.", "The formation energy is relative to α-rhombohedral B, black As (not its usual form) and black P (measured enthalpies start from red P or else from white P, which lies higher)."]}, "run_times": {"this_property": ["r²SCAN single point, 6 runs (2 atoms): from 1 s (12×12×12 k-mesh) to 6 s (520 k-points) on 4 vCPUs, summing to 18 s.", "r²SCAN relaxation, 2 runs (2 atoms, 7×7×7 k-mesh): 1 s (3 steps) and 2 s (4 steps) on 4 vCPUs.", "r²SCAN relaxation (130 atoms, 2×2×2 k-mesh, 4 steps): 4.6 min on 16 vCPUs (AMD EPYC).", "r²SCAN single point with band energies, 6 runs (2 atoms): from 1 s (7×7×7 k-mesh, bands at 97 k-points) to 3 s (65 k-points, bands at 3 k-points) on 4 vCPUs, summing to 12 s.", "r²SCAN single point with band energies (130 atoms, 1 k-point, bands at 16 k-points): 11 min on 16 vCPUs (AMD EPYC).", "The learned potential PET-MAD, first guess at the structure, which DFT may not use (2 atoms): 10 s on 4 vCPUs (Intel Xeon).", "The learned potential PET-MAD, relaxations of the shaken end members, with the choice of their supercell (130 atoms): 46 s on 4 vCPUs (Intel Xeon).", "HSE06 single point with band energies, 4 runs (2 atoms, bands at 3 k-points): from 4 s (65 k-points) to 7 s (8×8×8 k-mesh) on 16 vCPUs (AMD EPYC), summing to 23 s.", "icet and the learned potential PET-MAD, search for a special quasirandom structure, and its relaxation to start DFT from (130 atoms): 30 s on 4 vCPUs (Intel Xeon).", "r²SCAN+SOC single point with band energies, 2 runs (2 atoms, 65 k-points, bands at 3 k-points): 5 to 11 s each on 4 vCPUs (Intel Xeon).", "r²SCAN+SOC single point with band energies (130 atoms, 1 k-point, bands at 2 k-points): 34 min on 16 vCPUs (AMD EPYC).", "HSE06 single point with unfolded bands (130 atoms, 1 k-point, bands at 3 k-points): 19 min on 16 vCPUs (AMD EPYC).", "Together these used 18 vCPU-hours.", "Its runs, timed or not, include those on its pure end members."]}}